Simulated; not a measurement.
{"formula": "TlHoSe2", "space_group": "R-3m", "property": "relaxed structure and formation energy", "method": {"name": "r²SCAN+rVV10", "program": "our DFT code", "known_error": "On compounds with a large volume per atom in our tests, it missed measured formation enthalpies by 0.06 eV per atom and volumes by 1.7% on average. Its competing phases and elements may have used one too. Put on one zero, their energies agreed within 0.13 meV per atom in nine of ten, but about one magnetic run in fifty ended in another state."}, "notes": ["A learned potential took the relaxation's first steps, and DFT finished it. No distortion of lower symmetry was looked for, except any that an order of spins or orbitals brings, so the crystal may be unstable against one.", "The values with spin–orbit coupling rest on a further run, with no atom moved. All the others leave it out. In our tests on six compounds, our DFT code and VASP differed by 0.01 eV per atom on average in the coupling's effect on the formation energy.", "The hull is built from a list of measured and predicted phases of these elements, in the same method. Most of those were relaxed by a learned potential and then loosely by DFT, which in a few left the potential's cell as it was.", "Our list of phases has no other structure of this formula, so none was compared.", "Ho is calculated as trivalent, with its 4f electrons held in the core, so their moment and levels are left out. Its PAW file is pslibrary's, regenerated with an added f projector that was set by agreement with VASP.", "The gap in r²SCAN+rVV10 is typically 20 to 30% too narrow, by our tests.", "With spin–orbit coupling a gap in r²SCAN+rVV10 is usually too narrow, so it needn't be nearer the real one than the gap without.", "Its values with spin–orbit coupling are our DFT code's without it, plus the changes that VASP finds in r²SCAN, since our DFT code can't add it with our PAW files that hold 4f electrons in the core."], "structure": {"cell": {"a": 4.108, "c": 23.094}, "sites": [["Tl", "3a", 0, 0, 0], ["Ho", "3b", 0, 0, 0.5], ["Se", "6c", 0, 0, 0.2349]], "relaxed_in": "r²SCAN+rVV10", "before_relaxation": {"source": "a calculated one from the Materials Project", "space_group": "R-3m", "cell": {"a": 4.147, "c": 23.214}, "sites": [["Tl", "3a", 0, 0, 0], ["Ho", "3b", 0, 0, 0.5], ["Se", "6c", 0, 0, 0.2342]]}}, "values": {"formation_energy_eV_per_atom": -1.601, "energy_above_hull_meV_per_atom": 0, "band_gap_eV": 1.41, "gap_is_direct": false, "least_direct_gap_eV": 2.35, "density_g_per_cm3": 7.78, "volume_Å3_per_atom": 28.13, "magnetic_order_without_4f_moments": "none", "formation_energy_with_spin_orbit_eV_per_atom": -1.566, "band_gap_with_spin_orbit_eV": 1.3, "least_direct_gap_with_spin_orbit_eV": 2.18, "dimensions_of_bonding": 3, "is_polar": false, "nearest_neighbours_Å": {"Ho–Se": 2.85, "Tl–Se": 3.28}, "neighbours": {"Tl": "6 Se at 3.28 Å [TlSe₆ octahedron, angles 77 to 103°]", "Ho": "6 Se at 2.85 Å [HoSe₆ octahedron]", "Se": "3 Ho at 2.85 Å and 3 Tl at 3.28 Å"}, "lowest_mixture_of_other_formulas": [{"formula": "Tl3HoSe3", "space_group": "P2_1/m", "share_of_atoms": 0.583, "formation_energy_eV_per_atom": -1.089, "structure_is_from": "Alexandria"}, {"formula": "Ho2Se3", "space_group": "Fddd", "share_of_atoms": 0.417, "formation_energy_eV_per_atom": -2.184, "structure_is_from": "the Materials Project"}], "energy_above_that_mixture_meV_per_atom": -55}, "measured": ["Measured on TlHoSe2 (monoclinic): density 7.4 g/cm³ (X-ray)."], "notes_on_the_results": {"notes": ["The formation energy is relative to hcp Tl, hcp Ho (with weak ferromagnetic 5d moments in r²SCAN+rVV10; another order or stacking of that metal may lie slightly lower) and trigonal Se.", "The relaxed crystal is itself among the listed phases, one from the Materials Project, and the Materials Project or the COD lists a sample in its space group.", "Formation energies here have false steps from one lanthanide to the next. The energy above the hull mostly cancels these steps. These calculations overstate the lanthanides' contraction. In our r²SCAN tests against measured cells, insulators' volumes were typically 2% too large with Pr or Nd and 1 to 2% too small with Dy to Tm, against 0.5% too large with Y, La or Lu.", "No moments survive from a start with parallel spins.", "The band gap is indirect, from the zone-boundary point k = (0, 0, 1.5) to a point near k = (0, 0.44, 1.16). The least direct gap lies at the zone-boundary point k = (0, 0, 1.5). Here k is in the reciprocal axes of the conventional cell.", "In VASP's r²SCAN, the gap with spin–orbit coupling is 1.36 eV, against 1.47 eV without it. Its band edges weren't searched for again with spin–orbit coupling, so its gap with that may be too wide."]}, "run_times": {"relaxation_and_ground_state": ["The learned potential PET-OMat, first guess at the structure, which DFT may not use (4 atoms): 9 s on 4 vCPUs (AMD EPYC).", "Our DFT code, r²SCAN+rVV10 single point (4 atoms, 100 k-points, spin-polarised): 6 s on 4 vCPUs (AMD EPYC).", "Our DFT code, r²SCAN+rVV10 relaxation, 2 runs (4 atoms): 8 s (100 k-points, 5 steps) and 9 s (392 k-points, 2 steps) on 4 vCPUs (AMD EPYC).", "Our DFT code, r²SCAN+rVV10 single point with band energies, 4 runs (4 atoms, 100 k-points): from 4 s (bands at 32 k-points) to 6 s (bands at 11 k-points) on 4 vCPUs (AMD EPYC), summing to 22 s."]}}